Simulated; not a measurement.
{"formula": "Fe2RhSi", "space_group": "F-43m", "property": "magnetic moments under pressure", "method": {"name": "r²SCAN, from cells of slightly less and more volume with the shape and atoms relaxed, at 0 K", "program": "dft", "known_error": "In our tests of r²SCAN on three strongly magnetic metals, the net moment's fall with pressure was within 12% of the measured one in two of them, but three times too small in YFe₂, and in 29 crystals whose d ln m/d ln V was 1 or more, another meta-GGA found no magnetic order in half, and typically differed by a factor of two in the rest."}, "notes": ["The remaining notes are on the crystal's structure and ground state.", "r²SCAN puts the magnetic metals Cr, Fe and Co too low in energy beside many of their compounds, so one that has been made can seem unstable, most of all where that element is among its competing phases.", "r²SCAN can give a metal moments that are too large, or that the real one lacks, and can choose the wrong order."], "structure": {"cell": {"a": 5.769}, "sites": [["Fe", "4a", 0, 0, 0], ["Fe", "4c", 0.25, 0.25, 0.25], ["Rh", "4b", 0.5, 0.5, 0.5], ["Si", "4d", 0.75, 0.75, 0.75]], "relaxed_in": "r²SCAN", "starting_structure": "a calculated one from the Open Quantum Materials Database"}, "values": {"log_moment_slope_with_log_volume": 0.68, "hydrostatic_bulk_modulus_GPa": 222}, "ground_state": {"method": "r²SCAN", "program": "dft", "energy_above_hull_meV_per_atom": 59, "magnetic_order": "ferromagnetic"}, "notes_on_the_results": {"notes": ["With 2% less and more volume (steps of 0.02 in ln V), and the shape and atoms relaxed, in the same magnetic order, the pressure changes by +4.69 and −4.18 GPa, which is a bulk modulus of 222 GPa.", "The integral of the spin density's size, which is 1.43 μB per atom, changes by −1.24% when squeezed and by +1.49% when stretched, so d ln m/d ln V is 0.68. The net moment changes by −0.044 and +0.061 μB per formula unit.", "The remaining notes are on the crystal's structure and ground state.", "The crystal lies 59 meV per atom above another structure of this formula, one from our own calculations in space group P4/nmm."]}, "run_times": {"this_property": ["r²SCAN relaxation in a fixed cell, 3 runs (4 atoms, 16×16×16 k-mesh, spin-polarised, 1 step): 8 to 10 s each on 16 vCPUs (AMD EPYC), summing to 27 s."]}}